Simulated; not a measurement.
{"formula": "Sr2Rh3Sn", "space_group": "R-3m", "property": "relaxed structure and formation energy", "method": {"name": "r²SCAN", "program": "dft", "known_error": "On alloys and other crystals with few anions or none in our tests, it missed measured formation enthalpies by 0.05 eV per atom and volumes by 1.5% on average. Its competing phases and elements may have used any of our builds. Put on one zero, their energies agreed within 0.13 meV per atom in nine of ten, but about one magnetic run in fifty ended in another state."}, "notes": ["A learned potential took the relaxation's first steps, and DFT finished it. No distortion of lower symmetry was looked for, except any that an order of spins or orbitals brings, so the crystal may be unstable against one.", "The values with spin–orbit coupling rest on a further run, with no atom moved. All the others leave it out.", "The hull is built from a list of measured and predicted phases of these elements, in the same method. Most of those were relaxed by a learned potential and then loosely by DFT, which in a few left the potential's cell as it was.", "In our tests the cohesive energies of 22 transition metals missed by 0.4 eV per atom on average, and a compound carries its elements' errors in proportion.", "The states at the Fermi level are averaged over about 0.1 eV.", "The formation energy is relative to fcc Sr (ferromagnetic in r²SCAN, unlike the real metal; the moments lower that metal by about 8 meV per Sr atom), fcc Rh and grey Sn.", "Our list of phases has no other structure of this formula, so none was compared.", "r²SCAN puts grey tin, the reference for Sn, about 0.1 eV per atom too far below white tin, the metal (against the real difference in Mehl et al., arXiv:2010.07168). So a metal's formation energy can be about 0.1 eV too high for each Sn atom, as our fit to measured intermetallics also finds, with a wide scatter. That changes its energy above the hull only where elemental Sn is a competing phase."], "values": {"formation_energy_eV_per_atom": -0.501, "energy_above_hull_meV_per_atom": 0, "cohesive_energy_eV_per_atom": 4.36, "band_gap_eV": 0.0, "states_at_fermi_level_per_eV_per_atom": 0.55, "unenhanced_sommerfeld_coefficient_mJ_per_K2_per_mol_of_atoms": 1.3, "density_g_per_cm3": 8.11, "volume_Å3_per_atom": 20.57, "magnetic_order": "none", "formation_energy_with_spin_orbit_eV_per_atom": -0.498, "band_gap_with_spin_orbit_eV": 0.0, "states_at_fermi_level_with_spin_orbit_per_eV_per_atom": 0.56, "dimensions_of_bonding": 3, "is_polar": false, "nearest_neighbours_Å": {"Rh–Sn": 2.7, "Sr–Rh": 3.12}, "neighbours": {"Sr": "9 Rh (3 at 3.12 and 6 at 3.32 Å), 4 Sr (1 at 3.23 and 3 at 3.50 Å) and 3 Sn at 3.38 Å", "Rh": "2 Sn at 2.70 Å, 4 Rh at 2.90 Å and 6 Sr (2 at 3.12 and 4 at 3.32 Å)", "Sn": "6 Rh at 2.70 Å and 6 Sr at 3.38 Å [icosahedron]"}, "lowest_mixture_of_other_formulas": [{"formula": "Sr2Rh2Sn", "space_group": "C2/c", "share_of_atoms": 0.455, "formation_energy_eV_per_atom": -0.575, "structure_is_from": "OQMD"}, {"formula": "SrRh2", "space_group": "Fd-3m", "share_of_atoms": 0.273, "formation_energy_eV_per_atom": -0.278, "structure_is_from": "the Materials Project"}, {"formula": "Sr4Rh9Sn5", "space_group": "R-3m", "share_of_atoms": 0.273, "formation_energy_eV_per_atom": -0.581, "structure_is_from": "our own calculations"}], "energy_above_that_mixture_meV_per_atom": -5}, "structure": {"cell": {"a": 5.792, "c": 12.745}, "sites": [["Sr", "6c", 0, 0, 0.3732], ["Rh", "9d", 0.5, 0, 0.5], ["Sn", "3a", 0, 0, 0]], "relaxed_in": "r²SCAN", "before_relaxation": {"source": "a calculated one from the Open Quantum Materials Database", "space_group": "R-3m", "cell": {"a": 5.828, "c": 12.885}, "sites": [["Sr", "6c", 0, 0, 0.3734], ["Rh", "9d", 0.5, 0, 0.5], ["Sn", "3a", 0, 0, 0]]}}, "notes_on_the_results": {"notes": ["The relaxed crystal is itself among the listed phases, one from OQMD.", "No lower state came from starting with parallel spins."]}, "run_times": {"relaxation_and_ground_state": ["The learned potential PET-MAD, first guess at the structure, which DFT may not use (6 atoms): 11 s on 4 vCPUs (AMD EPYC).", "r²SCAN single point, 5 runs (6 atoms): from 8 s (7×7×7 k-mesh, light settings) to 15 s (9×9×9 k-mesh) on 4 vCPUs (AMD EPYC), summing to 53 s.", "r²SCAN relaxation (6 atoms, 7×7×7 k-mesh, 5 steps): 14 s on 4 vCPUs (AMD EPYC).", "r²SCAN relaxation (6 atoms, 9×9×9 k-mesh, 4 steps): 9 s on 16 vCPUs (AMD EPYC).", "r²SCAN single point with band energies (6 atoms, 432 k-points, bands at 189 k-points): 19 s on 4 vCPUs (AMD EPYC).", "r²SCAN single point with density of states (6 atoms, 175 k-points, 1,400-point k-mesh for the density of states): 16 s on 4 vCPUs (AMD EPYC).", "r²SCAN+SOC single point with density of states (6 atoms, 175 k-points, 1,400-point k-mesh for the density of states): 18 s on 16 vCPUs (AMD EPYC).", "Together these used 15 vCPU-minutes."]}}